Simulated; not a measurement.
{"formula": "GaAlAs2", "space_group": "I-42d", "property": "a calculation that gave no result", "of": {"calculation": "a search for hops in a learned potential", "settings": {"ion": "As", "by": "interstitial"}}, "method": {"name": "a search for hops in a learned potential, for the crystal as relaxed in r²SCAN", "program": "UPET 0.3.1, and the DFT code"}, "notes": ["The remaining notes are on the crystal's structure and ground state.", "The gap in r²SCAN is typically 20 to 30% too narrow, by our tests."], "structure": {"cell": {"a": 5.672, "c": 11.349}, "sites": [["Ga", "4a", 0, 0, 0], ["Al", "4b", 0, 0, 0.5], ["As", "8d", 0.2501, 0.25, 0.125]], "relaxed_in": "r²SCAN", "starting_structure": "a calculated one from the Alexandria database"}, "ground_state": {"method": "r²SCAN", "program": "dft", "energy_above_hull_meV_per_atom": 4, "magnetic_order": "none"}, "notes_on_the_results": {"notes": ["No barrier is given for interstitial As, since the learned potential PET-MAD lets the extra As bond to another, as a neutral atom would and an ion wouldn't, so it may have missed the ion's own hops. So DFT had no sound path to calculate. The search ran in the learned potential PET-MAD, in a supercell of 64 atoms that repeats every 11.3 Å, with the crystal's lattice held. The interstitial and its saddles were then relaxed again in a cell of 320 atoms (21.2 Å), whose energies are given. The potential has no notion of charge. The interstitial can rest in several forms. The lowest turned up only along one of the paths, and is a pair of As atoms 2.36 Å apart that share one As site. Form A, which is 0.08 eV higher, is at (0.12, 0.80, 0.05), with 1 Ga at 2.30 Å and 2 As at 2.44 Å (1 atom of Ga has moved 1.0 Å). Form B, which is 0.04 eV higher, is at (0.40, 0.38, 0.40), with 1 Ga at 2.30 Å and 2 As at 2.44 Å (1 atom of Ga has moved 1.0 Å). Form C, which is 0.23 eV higher, is a pair of As atoms 2.36 Å apart that share one As site. Form D, which is 0.43 eV higher, is a pair of As atoms 2.30 Å apart that share one As site. Energies are counted from the interstitial's lowest form. The interstitial's lowest hops are one from form B to form A, of 2.28 Å, with its saddle at 0.44 eV; one from form B to form B, of 2.64 Å, at 0.44 eV; one from form A to form C, in which 2 atoms move together, by 2.55 and 1.19 Å, at 0.45 eV; one from form A to form C, in which 2 atoms move, but not in step, by 1.89 and 1.34 Å, at 0.46 eV; one from form B to form C, in which 2 atoms move, but not in step, by 1.35 and 1.19 Å, at 0.46 eV. Of 40 candidate hops, 21 were followed to a saddle. The search dropped 6 of the 40 beforehand, for lying over about 5 eV halfway or for sliding to another resting place. As the potential relaxes them, without DFT, the hops that it followed to a saddle cross the crystal in all three directions at 0.46 eV. That figure doesn't count as a value. Every barrier, place, length and energy here, but the perfect crystal's, comes from structures that the learned potential relaxed and DFT didn't. In the supercell the potential has 0.49 eV for the saddle that limits its own easiest path, and on the same structures, with no atom moved, a second potential, PET-OMat, has 0.42 eV."]}, "run_times": {"this_calculation": ["The learned potential PET-MAD, relaxations and nudged elastic bands for an interstitial's hops, then single points of the smaller cell in PET-OMat (65 atoms, at least 21 paths, minima and saddles relaxed again with 321 atoms): 72 min on 16 vCPUs (Intel Xeon)."]}}